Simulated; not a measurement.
{"formula": "Ca2IrO4", "space_group": "I4_1/acd", "property": "Mössbauer parameters", "of": {"nucleus": "193Ir"}, "method": {"name": "r²SCAN", "program": "dft", "known_error": "These runs use the DFT code's usual PAW data, as the ground state did."}, "notes": ["The hyperfine field rests on the calculated magnetic order, leaves out its orbital and dipolar parts, which can be as large, and isn't given as a value. It has hardly been tested at this nucleus, and may be several times off.", "Spin–orbit coupling is left out, which can move the gradients at and beside Ir. In our tests it moved some heavy elements' by next to nothing, and Bi's in Bi₂Se₃ by over half.", "The gradients are those of the magnetic state, whose order, uneven filling of the orbitals or slight distortion can give a site a gradient or an asymmetry that the structure's symmetry forbids.", "The gradient at Ir depends on how its open d shell is filled, which spin–orbit coupling, left out here, can change. In our tests on four salts of Fe with nearly degenerate d orbitals, the splittings were mostly 1.6 to 3 times too large.", "The remaining notes are on the crystal's structure and ground state.", "Without a U, r²SCAN can turn an insulating oxide or halide with moments into a metal.", "The magnetic orders were compared without spin–orbit coupling, which is strong on Ir, and can change which is lowest.", "r²SCAN can give a metal moments that are too large, or that the real one lacks, and can choose the wrong order."], "caution": "The crystal's structure or ground state is in some doubt; see the notes after the results.", "structure": {"origin_choice": 2, "cell": {"a": 5.34, "c": 24.76}, "sites": [["Ca", "16d", 0, 0.25, 0.0491], ["Ir", "8a", 0, 0.25, 0.375], ["O", "16d", 0, 0.25, 0.2923], ["O", "16f", 0.1775, 0.4275, 0.125]], "relaxed_in": "r²SCAN", "starting_structure": "a guess, made by putting other elements into another crystal's structure, and relaxing or resizing it with learned potentials"}, "values": {"sites": {"Ir": {"isomer_shift_mm_per_s": -0.98, "quadrupole_splitting_mm_per_s": 2.52, "Vzz_1e21_V_per_m2": 16.3, "asymmetry": 0, "Vzz_axis": "along c (towards a neighbouring O)", "contact_hyperfine_field_T": null}}}, "ground_state": {"method": "r²SCAN", "program": "dft", "energy_above_hull_meV_per_atom": 75, "magnetic_order": "ferromagnetic", "kind_of_order_is_decided_in_this_method": false}, "notes_on_the_results": {"notes": ["The parameters are for atoms at rest. Velocities are for the γ ray of 73 keV. The splitting has the sign of eQVzz, for the ground level's tabulated quadrupole moment Q of +751 mb (Stone, IAEA, INDC(NDS)-0833, 2021).", "At Ir, a coarser mesh of k-points changes the quadrupole splitting by 0.35 mm/s.", "At Ir the calculation gives a contact hyperfine field of −31.7 T, counted as positive along the crystal's net spin moment.", "By Löwdin's projections in the DFT code, Ir's d orbitals hold 7.04 electrons, and dxy + dx²−y² − (dxz + dyz)/2 − dz² is +0.12, with z along the axis of Vzz. These counts move charge from anions to cations, so they compare only between sites with like neighbours, and to about 0.03 electron. A positive imbalance makes Vzz more positive, but uneven p orbitals, which aren't counted, often outweigh it.", "The isomer shift is against Ir metal, from the density at the nucleus by a straight line that is fitted to the measured shifts of 7 sites. So few sites make the known error itself unsure, and five of them are complex ions, which we calculated in salts of our own choice.", "The remaining notes are on the crystal's structure and ground state.", "Another structure of this formula, one from OQMD in space group Cmmm, lies 39 meV per atom below the crystal.", "Another structure of this formula, one from the Materials Project in space group P-62m, lies 32 meV per atom below the crystal.", "The magnetic order is undecided, since the lowest states are too close to rank with confidence.", "The Ir ions lie on a symmetry axis and, by a rough count from the net moment, may have their d level partly filled. Uniform strains that split it led to no clearly lower state, but no run started from a Jahn–Teller distortion that alternates from ion to ion. So r²SCAN could have missed a gap that needs such a distortion, or an order of the orbitals or charges.", "The ground state's Fermi level lies about 0.8 eV below a gap of about 1.3 eV, with 4 holes between them for every 28 atoms."]}, "run_times": {"this_property": ["r²SCAN single point with electric field gradients (28 atoms, 392 k-points, spin-polarised): 4.1 min on 4 vCPUs (Intel Xeon).", "r²SCAN single point with electric field gradients on a coarser k-mesh as a check (28 atoms, 144 k-points, spin-polarised): 73 s on 4 vCPUs (Intel Xeon).", "r²SCAN single point (28 atoms, 256 k-points, spin-polarised): 43 s on 16 vCPUs (AMD EPYC).", "Together these used 33 vCPU-minutes."]}}